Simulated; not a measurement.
{"series": "Ions by the loss of Et from ZnEtX, in the gas", "what_changes": "the ligand X", "about": "These values are gathered from the members' own records, and the series may have further members that aren't given here. A pair of members is compared in the methods that have both. The methods disagree on it if two put it in opposite orders, each by more than any stated margin, and it's otherwise too close to tell if one is within that margin. Signs are counted likewise. A percentage is null where the mean size is within the margin. Agreement between methods doesn't show that they're right.", "quantities": [{"quantity": "the threshold at 0 K of dissociative attachment, with the electron on what is lost, in eV", "methods_and_checks": ["A threshold is the least energy that an electron has to bring for the parts at rest, with no barrier or resonance calculated, and a negative one means that the step gives out energy. Single points in PySCF, in a triple-zeta basis with diffuse functions (quadruple zeta for CCSD(T)), on ωB97X-D3(BJ) structures, with a shared spin–orbit shift and, unless the value is vertical, zero-point energy. A member may never have been made. Each ion has the lowest form that any start reached. Other isomers weren't searched for, and may lie lower. Thresholds of attachment aren't checked against measurements."], "members": [{"member": "e⁻ + ZnCpEt → ZnCp + C2H5⁻ (X = Cp)", "ωB97M-V": 3.07, "PBE0-D3(BJ)": 3.08, "r²SCAN-D4": 3.03, "B2GP-PLYP-D3(BJ)": 3.08}, {"member": "e⁻ + ZnHEt → ZnH + C2H5⁻ (X = H)", "ωB97M-V": 3.1, "PBE0-D3(BJ)": 3.1, "r²SCAN-D4": 3.05, "B2GP-PLYP-D3(BJ)": 3.15, "CCSD(T)": 3.23}, {"member": "e⁻ + ZnMeEt → ZnMe + C2H5⁻ (X = Me)", "ωB97M-V": 3.13, "PBE0-D3(BJ)": 3.13, "r²SCAN-D4": 3.08, "B2GP-PLYP-D3(BJ)": 3.16, "CCSD(T)": 3.23}, {"member": "e⁻ + ZnEt2 → ZnEt + C2H5⁻ (X = Et)", "ωB97M-V": 3.05, "PBE0-D3(BJ)": 3.04, "r²SCAN-D4": 2.99, "B2GP-PLYP-D3(BJ)": 3.07, "CCSD(T)": 3.14}, {"member": "e⁻ + ZnEt(nPr) → Zn(nPr) + C2H5⁻ (X = nPr, propyl)", "ωB97M-V": 3.06, "PBE0-D3(BJ)": 3.06, "r²SCAN-D4": 3.0, "B2GP-PLYP-D3(BJ)": 3.08, "CCSD(T)": 3.14}, {"member": "e⁻ + ZnEt(iPr) → Zn(iPr) + C2H5⁻ (X = iPr, isopropyl)", "ωB97M-V": 2.98, "PBE0-D3(BJ)": 2.97, "r²SCAN-D4": 2.91, "B2GP-PLYP-D3(BJ)": 2.99, "CCSD(T)": 3.07}, {"member": "e⁻ + ZnEt(nBu) → Zn(nBu) + C2H5⁻ (X = nBu, butyl)", "ωB97M-V": 3.1, "PBE0-D3(BJ)": 3.09, "r²SCAN-D4": 3.04, "B2GP-PLYP-D3(BJ)": 3.12}, {"member": "e⁻ + ZnEt(iBu) → Zn(iBu) + C2H5⁻ (X = iBu, isobutyl)", "ωB97M-V": 3.09, "PBE0-D3(BJ)": 3.08, "r²SCAN-D4": 3.03, "B2GP-PLYP-D3(BJ)": 3.11}, {"member": "e⁻ + ZnEt(tBu) → Zn(tBu) + C2H5⁻ (X = tBu, tert-butyl)", "ωB97M-V": 2.94, "PBE0-D3(BJ)": 2.92, "r²SCAN-D4": 2.85, "B2GP-PLYP-D3(BJ)": 2.95}, {"member": "e⁻ + ZnEt(CF3) → Zn(CF3) + C2H5⁻ (X = CF3, trifluoromethyl)", "ωB97M-V": 3.16, "PBE0-D3(BJ)": 3.14, "r²SCAN-D4": 3.08, "B2GP-PLYP-D3(BJ)": 3.19}, {"member": "e⁻ + ZnEt(vinyl) → Zn(vinyl) + C2H5⁻ (X = vinyl, vinyl)", "ωB97M-V": 3.15, "PBE0-D3(BJ)": 3.16, "r²SCAN-D4": 3.1, "B2GP-PLYP-D3(BJ)": 3.19, "CCSD(T)": 3.25}, {"member": "e⁻ + ZnEtPh → ZnPh + C2H5⁻ (X = Ph)", "ωB97M-V": 3.13, "PBE0-D3(BJ)": 3.13, "r²SCAN-D4": 3.07, "B2GP-PLYP-D3(BJ)": 3.16}, {"member": "e⁻ + ZnEt(SiMe3) → Zn(SiMe3) + C2H5⁻ (X = SiMe3, trimethylsilyl)", "ωB97M-V": 2.96, "PBE0-D3(BJ)": 2.93, "r²SCAN-D4": 2.9, "B2GP-PLYP-D3(BJ)": 2.96}, {"member": "e⁻ + ZnEtF → ZnF + C2H5⁻ (X = F)", "ωB97M-V": 3.25, "PBE0-D3(BJ)": 3.27, "r²SCAN-D4": 3.23, "B2GP-PLYP-D3(BJ)": 3.28, "CCSD(T)": 3.36}, {"member": "e⁻ + ZnEtCl → ZnCl + C2H5⁻ (X = Cl)", "ωB97M-V": 3.2, "PBE0-D3(BJ)": 3.21, "r²SCAN-D4": 3.17, "B2GP-PLYP-D3(BJ)": 3.23, "CCSD(T)": 3.32}, {"member": "e⁻ + ZnEtBr → ZnBr + C2H5⁻ (X = Br)", "ωB97M-V": 3.14, "PBE0-D3(BJ)": 3.15, "r²SCAN-D4": 3.11, "B2GP-PLYP-D3(BJ)": 3.17, "CCSD(T)": 3.26}, {"member": "e⁻ + ZnEtI → ZnI + C2H5⁻ (X = I)", "ωB97M-V": 3.06, "PBE0-D3(BJ)": 3.07, "r²SCAN-D4": 3.03, "B2GP-PLYP-D3(BJ)": 3.09, "CCSD(T)": 3.17}, {"member": "e⁻ + ZnEt(NCO) → Zn(NCO) + C2H5⁻ (X = NCO, isocyanato)", "ωB97M-V": 3.33, "PBE0-D3(BJ)": 3.33, "r²SCAN-D4": 3.28, "B2GP-PLYP-D3(BJ)": 3.35, "CCSD(T)": 3.42}, {"member": "e⁻ + ZnEt(NH2) → Zn(NH2) + C2H5⁻ (X = NH2, amido)", "ωB97M-V": 3.24, "PBE0-D3(BJ)": 3.23, "r²SCAN-D4": 3.17, "B2GP-PLYP-D3(BJ)": 3.26, "CCSD(T)": 3.36}, {"member": "e⁻ + ZnEt(NHMe) → Zn(NHMe) + C2H5⁻ (X = NHMe, methylamido)", "ωB97M-V": 3.23, "PBE0-D3(BJ)": 3.23, "r²SCAN-D4": 3.15, "B2GP-PLYP-D3(BJ)": 3.25, "CCSD(T)": 3.35}, {"member": "e⁻ + ZnEt(NHtBu) → Zn(NHtBu) + C2H5⁻ (X = NHtBu, tert-butylamido)", "ωB97M-V": 3.26, "PBE0-D3(BJ)": 3.25, "r²SCAN-D4": 3.17, "B2GP-PLYP-D3(BJ)": 3.27}, {"member": "e⁻ + ZnEt(NMe2) → Zn(NMe2) + C2H5⁻ (X = NMe2, dimethylamido)", "ωB97M-V": 3.23, "PBE0-D3(BJ)": 3.23, "r²SCAN-D4": 3.17, "B2GP-PLYP-D3(BJ)": 3.25, "CCSD(T)": 3.33}, {"member": "e⁻ + ZnEt(NEtMe) → Zn(NEtMe) + C2H5⁻ (X = NEtMe, ethylmethylamido)", "ωB97M-V": 3.26, "PBE0-D3(BJ)": 3.27, "r²SCAN-D4": 3.2, "B2GP-PLYP-D3(BJ)": 3.28}, {"member": "e⁻ + ZnEt(NEt2) → Zn(NEt2) + C2H5⁻ (X = NEt2, diethylamido)", "ωB97M-V": 3.28, "PBE0-D3(BJ)": 3.29, "r²SCAN-D4": 3.22, "B2GP-PLYP-D3(BJ)": 3.3}, {"member": "e⁻ + ZnEt(NiPr2) → Zn(NiPr2) + C2H5⁻ (X = NiPr2, diisopropylamido)", "ωB97M-V": 3.28, "PBE0-D3(BJ)": 3.29, "r²SCAN-D4": 3.21, "B2GP-PLYP-D3(BJ)": 3.3}, {"member": "e⁻ + ZnEt(OH) → Zn(OH) + C2H5⁻ (X = OH, hydroxo)", "ωB97M-V": 3.23, "PBE0-D3(BJ)": 3.24, "r²SCAN-D4": 3.19, "B2GP-PLYP-D3(BJ)": 3.26, "CCSD(T)": 3.34}, {"member": "e⁻ + ZnEt(OMe) → Zn(OMe) + C2H5⁻ (X = OMe, methoxo)", "ωB97M-V": 3.21, "PBE0-D3(BJ)": 3.21, "r²SCAN-D4": 3.14, "B2GP-PLYP-D3(BJ)": 3.23, "CCSD(T)": 3.31}, {"member": "e⁻ + ZnEt(OEt) → Zn(OEt) + C2H5⁻ (X = OEt, ethoxo)", "ωB97M-V": 3.22, "PBE0-D3(BJ)": 3.22, "r²SCAN-D4": 3.16, "B2GP-PLYP-D3(BJ)": 3.24, "CCSD(T)": 3.3}, {"member": "e⁻ + ZnEt(OiPr) → Zn(OiPr) + C2H5⁻ (X = OiPr, isopropoxo)", "ωB97M-V": 3.21, "PBE0-D3(BJ)": 3.21, "r²SCAN-D4": 3.15, "B2GP-PLYP-D3(BJ)": 3.23}, {"member": "e⁻ + ZnEt(OtBu) → Zn(OtBu) + C2H5⁻ (X = OtBu, tert-butoxo)", "ωB97M-V": 3.23, "PBE0-D3(BJ)": 3.23, "r²SCAN-D4": 3.16, "B2GP-PLYP-D3(BJ)": 3.25}, {"member": "e⁻ + ZnEt(OSiH3) → Zn(OSiH3) + C2H5⁻ (X = OSiH3, siloxo)", "ωB97M-V": 3.27, "PBE0-D3(BJ)": 3.28, "r²SCAN-D4": 3.24, "B2GP-PLYP-D3(BJ)": 3.29, "CCSD(T)": 3.36}, {"member": "e⁻ + ZnEt(OSiMe3) → Zn(OSiMe3) + C2H5⁻ (X = OSiMe3, trimethylsiloxo)", "ωB97M-V": 3.26, "PBE0-D3(BJ)": 3.28, "r²SCAN-D4": 3.22, "B2GP-PLYP-D3(BJ)": 3.28}, {"member": "e⁻ + ZnEt(SH) → Zn(SH) + C2H5⁻ (X = SH, sulfanyl)", "ωB97M-V": 3.12, "PBE0-D3(BJ)": 3.13, "r²SCAN-D4": 3.09, "B2GP-PLYP-D3(BJ)": 3.16, "CCSD(T)": 3.24}, {"member": "e⁻ + ZnEt(SMe) → Zn(SMe) + C2H5⁻ (X = SMe, methanethiolato)", "ωB97M-V": 3.08, "PBE0-D3(BJ)": 3.08, "r²SCAN-D4": 3.04, "B2GP-PLYP-D3(BJ)": 3.11, "CCSD(T)": 3.2}], "agreement": {"margin": 0.05, "all methods": {"on_each_member's_sign": {"agree": 34, "disagree": 0}, "on_each_pair's_order": {"agree": 352, "disagree": 0, "too_close_to_tell": 209}}, "PBE0-D3(BJ) against ωB97M-V": {"on_each_member's_sign": {"agree": 34, "disagree": 0}, "on_each_pair's_order": {"agree": 376, "disagree": 0, "too_close_to_tell": 185}, "mean_difference": 0.000588, "mean_absolute_difference_as_percent_of_the_mean_size": 0.3, "mean_absolute_difference_in_changes_between_members_as_percent_of_their_mean_size": 10.8}, "r²SCAN-D4 against ωB97M-V": {"on_each_member's_sign": {"agree": 34, "disagree": 0}, "on_each_pair's_order": {"agree": 358, "disagree": 0, "too_close_to_tell": 203}, "mean_difference": -0.0553, "mean_absolute_difference_as_percent_of_the_mean_size": 1.7, "mean_absolute_difference_in_changes_between_members_as_percent_of_their_mean_size": 17.7}, "B2GP-PLYP-D3(BJ) against ωB97M-V": {"on_each_member's_sign": {"agree": 34, "disagree": 0}, "on_each_pair's_order": {"agree": 377, "disagree": 0, "too_close_to_tell": 184}, "mean_difference": 0.0229, "mean_absolute_difference_as_percent_of_the_mean_size": 0.7, "mean_absolute_difference_in_changes_between_members_as_percent_of_their_mean_size": 8.9}, "CCSD(T) against ωB97M-V": {"on_each_member's_sign": {"agree": 20, "disagree": 0}, "on_each_pair's_order": {"agree": 127, "disagree": 0, "too_close_to_tell": 63}, "mean_difference": 0.105, "mean_absolute_difference_as_percent_of_the_mean_size": 3.3, "mean_absolute_difference_in_changes_between_members_as_percent_of_their_mean_size": 16.6}}}, {"quantity": "the threshold at 0 K of dissociative ionisation, in eV", "methods_and_checks": ["A threshold is the least energy that an electron has to bring for the parts at rest, with no barrier or resonance calculated, and a negative one means that the step gives out energy. Single points in PySCF, in a triple-zeta basis with diffuse functions (quadruple zeta for CCSD(T)), on ωB97X-D3(BJ) structures, with a shared spin–orbit shift and, unless the value is vertical, zero-point energy. A member may never have been made. Each ion has the lowest form that any start reached. Other isomers weren't searched for, and may lie lower. The check that follows covers only the members that are marked as within it. On 16 measured thresholds of dissociative ionisation (of halomethanes, three hydrides and three carbonyls), ωB97M-V is off by a mean of 0.25 eV (2.1%), which passes the limit of 3% that was set beforehand, as do its trends."], "members": [{"member": "e⁻ + ZnCpEt → ZnCp⁺ + C2H5 + 2 e⁻ (X = Cp)", "ωB97M-V": 10.29, "PBE0-D3(BJ)": 10.24, "r²SCAN-D4": 10.33, "B2GP-PLYP-D3(BJ)": 10.28}, {"member": "e⁻ + ZnHEt → ZnH⁺ + C2H5 + 2 e⁻ (X = H)", "ωB97M-V": 10.68, "PBE0-D3(BJ)": 10.64, "r²SCAN-D4": 10.72, "B2GP-PLYP-D3(BJ)": 10.68, "CCSD(T)": 10.82}, {"member": "e⁻ + ZnMeEt → ZnMe⁺ + C2H5 + 2 e⁻ (X = Me)", "ωB97M-V": 10.14, "PBE0-D3(BJ)": 10.04, "r²SCAN-D4": 10.08, "B2GP-PLYP-D3(BJ)": 10.05, "CCSD(T)": 10.24}, {"member": "e⁻ + ZnEt2 → ZnEt⁺ + C2H5 + 2 e⁻ (X = Et)", "ωB97M-V": 9.78, "PBE0-D3(BJ)": 9.64, "r²SCAN-D4": 9.64, "B2GP-PLYP-D3(BJ)": 9.66, "CCSD(T)": 9.88}, {"member": "e⁻ + ZnEt(nPr) → Zn(nPr)⁺ + C2H5 + 2 e⁻ (X = nPr, propyl)", "ωB97M-V": 9.67, "PBE0-D3(BJ)": 9.52, "r²SCAN-D4": 9.51, "B2GP-PLYP-D3(BJ)": 9.54, "CCSD(T)": 9.75}, {"member": "e⁻ + ZnEt(iPr) → Zn(iPr)⁺ + C2H5 + 2 e⁻ (X = iPr, isopropyl)", "ωB97M-V": 9.5, "PBE0-D3(BJ)": 9.33, "r²SCAN-D4": 9.3, "B2GP-PLYP-D3(BJ)": 9.35, "CCSD(T)": 9.6}, {"member": "e⁻ + ZnEt(nBu) → Zn(nBu)⁺ + C2H5 + 2 e⁻ (X = nBu, butyl)", "ωB97M-V": 9.6, "PBE0-D3(BJ)": 9.44, "r²SCAN-D4": 9.41, "B2GP-PLYP-D3(BJ)": 9.52}, {"member": "e⁻ + ZnEt(iBu) → Zn(iBu)⁺ + C2H5 + 2 e⁻ (X = iBu, isobutyl)", "ωB97M-V": 9.59, "PBE0-D3(BJ)": 9.42, "r²SCAN-D4": 9.41, "B2GP-PLYP-D3(BJ)": 9.46}, {"member": "e⁻ + ZnEt(tBu) → Zn(tBu)⁺ + C2H5 + 2 e⁻ (X = tBu, tert-butyl)", "ωB97M-V": 9.29, "PBE0-D3(BJ)": 9.1, "r²SCAN-D4": 9.06, "B2GP-PLYP-D3(BJ)": 9.14}, {"member": "e⁻ + ZnEt(CF3) → Zn(CF3)⁺ + C2H5 + 2 e⁻ (X = CF3, trifluoromethyl)", "ωB97M-V": 11.11, "PBE0-D3(BJ)": 10.92, "r²SCAN-D4": 10.89, "B2GP-PLYP-D3(BJ)": 11.07}, {"member": "e⁻ + ZnEtPh → ZnPh⁺ + C2H5 + 2 e⁻ (X = Ph)", "ωB97M-V": 9.98, "PBE0-D3(BJ)": 9.84, "r²SCAN-D4": 9.81, "B2GP-PLYP-D3(BJ)": 9.87}, {"member": "e⁻ + ZnEt(SiMe3) → Zn(SiMe3)⁺ + C2H5 + 2 e⁻ (X = SiMe3, trimethylsilyl)", "ωB97M-V": 8.58, "PBE0-D3(BJ)": 8.48, "r²SCAN-D4": 8.51, "B2GP-PLYP-D3(BJ)": 8.49}, {"member": "e⁻ + ZnEtF → ZnF⁺ + C2H5 + 2 e⁻ (X = F)", "ωB97M-V": 12.39, "PBE0-D3(BJ)": 12.38, "r²SCAN-D4": 12.45, "B2GP-PLYP-D3(BJ)": 12.38, "CCSD(T)": 12.48}, {"member": "e⁻ + ZnEtCl → ZnCl⁺ + C2H5 + 2 e⁻ (X = Cl)", "ωB97M-V": 11.83, "PBE0-D3(BJ)": 11.79, "r²SCAN-D4": 11.86, "B2GP-PLYP-D3(BJ)": 11.81, "CCSD(T)": 11.96}, {"member": "e⁻ + ZnEtBr → ZnBr⁺ + C2H5 + 2 e⁻ (X = Br)", "ωB97M-V": 11.54, "PBE0-D3(BJ)": 11.49, "r²SCAN-D4": 11.56, "B2GP-PLYP-D3(BJ)": 11.5, "CCSD(T)": 11.67}, {"member": "e⁻ + ZnEtI → ZnI⁺ + C2H5 + 2 e⁻ (X = I)", "ωB97M-V": 11.1, "PBE0-D3(BJ)": 11.03, "r²SCAN-D4": 11.09, "B2GP-PLYP-D3(BJ)": 11.03, "CCSD(T)": 11.2}, {"member": "e⁻ + ZnEt(NCO) → Zn(NCO)⁺ + C2H5 + 2 e⁻ (X = NCO, isocyanato)", "ωB97M-V": 11.95, "PBE0-D3(BJ)": 11.87, "r²SCAN-D4": 11.87, "B2GP-PLYP-D3(BJ)": 11.92, "CCSD(T)": 12.07}, {"member": "e⁻ + ZnEt(NH2) → Zn(NH2)⁺ + C2H5 + 2 e⁻ (X = NH2, amido)", "ωB97M-V": 10.96, "PBE0-D3(BJ)": 10.86, "r²SCAN-D4": 10.88, "B2GP-PLYP-D3(BJ)": 10.88, "CCSD(T)": 11.06}, {"member": "e⁻ + ZnEt(NHMe) → Zn(NHMe)⁺ + C2H5 + 2 e⁻ (X = NHMe, methylamido)", "note": "In ωB97M-V the form found of Zn(NHMe)⁺ lies 1.17 eV above Zn and NHMe⁺ (rearranged), so it's at best metastable, and a loose complex of those would be lower. The triplet of Zn(NHMe)⁺ lies too close to its singlet to be sure of its spin. In the reference determinant of CCSD(T), Zn(NHMe)⁺ is a mixture of spins (⟨S²⟩ is 0.52, against 0.00 for a pure singlet), which makes CCSD(T) less sure.", "ωB97M-V": 10.71, "PBE0-D3(BJ)": 10.47, "r²SCAN-D4": 10.39, "B2GP-PLYP-D3(BJ)": 10.54, "CCSD(T)": 10.85}, {"member": "e⁻ + ZnEt(NHtBu) → Zn(NHtBu)⁺ + C2H5 + 2 e⁻ (X = NHtBu, tert-butylamido)", "note": "In ωB97M-V the form found of Zn(NHtBu)⁺ lies 1.75 eV above Zn and NHtBu⁺ (rearranged), so it's at best metastable, and a loose complex of those would be lower.", "ωB97M-V": 10.4, "PBE0-D3(BJ)": 10.18, "r²SCAN-D4": 10.12, "B2GP-PLYP-D3(BJ)": 10.24}, {"member": "e⁻ + ZnEt(NMe2) → Zn(NMe2)⁺ + C2H5 + 2 e⁻ (X = NMe2, dimethylamido)", "note": "In ωB97M-V the form found of Zn(NMe2)⁺ lies 1.19 eV above Zn and NMe2⁺ (rearranged), so it's at best metastable, and a loose complex of those would be lower.", "ωB97M-V": 10.26, "PBE0-D3(BJ)": 9.99, "r²SCAN-D4": 9.89, "B2GP-PLYP-D3(BJ)": 10.16, "CCSD(T)": 10.49}, {"member": "e⁻ + ZnEt(NEtMe) → Zn(NEtMe)⁺ + C2H5 + 2 e⁻ (X = NEtMe, ethylmethylamido)", "note": "In ωB97M-V the form found of Zn(NEtMe)⁺ lies 1.65 eV above Zn and NEtMe⁺ (rearranged), so it's at best metastable, and a loose complex of those would be lower.", "ωB97M-V": 10.2, "PBE0-D3(BJ)": 9.92, "r²SCAN-D4": 9.82, "B2GP-PLYP-D3(BJ)": 10.11}, {"member": "e⁻ + ZnEt(NEt2) → Zn(NEt2)⁺ + C2H5 + 2 e⁻ (X = NEt2, diethylamido)", "note": "In ωB97M-V the form found of Zn(NEt2)⁺ lies 1.62 eV above Zn and NEt2⁺ (rearranged), so it's at best metastable, and a loose complex of those would be lower.", "ωB97M-V": 10.13, "PBE0-D3(BJ)": 9.86, "r²SCAN-D4": 9.75, "B2GP-PLYP-D3(BJ)": 10.06}, {"member": "e⁻ + ZnEt(NiPr2) → Zn(NiPr2)⁺ + C2H5 + 2 e⁻ (X = NiPr2, diisopropylamido)", "note": "In ωB97M-V the form found of Zn(NiPr2)⁺ lies 1.93 eV above Zn and NiPr2⁺ (rearranged), so it's at best metastable, and a loose complex of those would be lower. The singlet of Zn(NiPr2)⁺ lies too close to its triplet to be sure of its spin.", "ωB97M-V": 10.01, "PBE0-D3(BJ)": 9.71, "r²SCAN-D4": 9.59, "B2GP-PLYP-D3(BJ)": 9.91}, {"member": "e⁻ + ZnEt(OH) → Zn(OH)⁺ + C2H5 + 2 e⁻ (X = OH, hydroxo)", "ωB97M-V": 11.63, "PBE0-D3(BJ)": 11.57, "r²SCAN-D4": 11.61, "B2GP-PLYP-D3(BJ)": 11.58, "CCSD(T)": 11.72}, {"member": "e⁻ + ZnEt(OMe) → Zn(OMe)⁺ + C2H5 + 2 e⁻ (X = OMe, methoxo)", "note": "In ωB97M-V the form found of Zn(OMe)⁺ lies 0.17 eV above Zn and OCH3⁺ (rearranged), so it's at best metastable, and a loose complex of those would be lower.", "ωB97M-V": 11.37, "PBE0-D3(BJ)": 11.24, "r²SCAN-D4": 11.21, "B2GP-PLYP-D3(BJ)": 11.25, "CCSD(T)": 11.42}, {"member": "e⁻ + ZnEt(OEt) → Zn(OEt)⁺ + C2H5 + 2 e⁻ (X = OEt, ethoxo)", "note": "In ωB97M-V the form found of Zn(OEt)⁺ lies 0.81 eV above Zn and OEt⁺ (rearranged), so it's at best metastable, and a loose complex of those would be lower.", "ωB97M-V": 11.13, "PBE0-D3(BJ)": 10.99, "r²SCAN-D4": 10.95, "B2GP-PLYP-D3(BJ)": 11.06, "CCSD(T)": 11.17}, {"member": "e⁻ + ZnEt(OiPr) → Zn(OiPr)⁺ + C2H5 + 2 e⁻ (X = OiPr, isopropoxo)", "note": "In ωB97M-V the form found of Zn(OiPr)⁺ lies 1.31 eV above Zn and OiPr⁺ (rearranged), so it's at best metastable, and a loose complex of those would be lower.", "ωB97M-V": 11.03, "PBE0-D3(BJ)": 10.86, "r²SCAN-D4": 10.81, "B2GP-PLYP-D3(BJ)": 10.95}, {"member": "e⁻ + ZnEt(OtBu) → Zn(OtBu)⁺ + C2H5 + 2 e⁻ (X = OtBu, tert-butoxo)", "note": "In ωB97M-V the form found of Zn(OtBu)⁺ lies 0.97 eV above Zn and OtBu⁺ (rearranged), so it's at best metastable, and a loose complex of those would be lower.", "ωB97M-V": 10.99, "PBE0-D3(BJ)": 10.81, "r²SCAN-D4": 10.75, "B2GP-PLYP-D3(BJ)": 10.89}, {"member": "e⁻ + ZnEt(OSiH3) → Zn(OSiH3)⁺ + C2H5 + 2 e⁻ (X = OSiH3, siloxo)", "note": "In ωB97M-V the form found of Zn(OSiH3)⁺ lies 0.60 eV above Zn and SiH3O⁺ (rearranged), so it's at best metastable, and a loose complex of those would be lower.", "ωB97M-V": 11.75, "PBE0-D3(BJ)": 11.66, "r²SCAN-D4": 11.67, "B2GP-PLYP-D3(BJ)": 11.67, "CCSD(T)": 11.83}, {"member": "e⁻ + ZnEt(OSiMe3) → Zn(OSiMe3)⁺ (rearranged) + C2H5 + 2 e⁻ (X = OSiMe3, trimethylsiloxo)", "note": "Zn(OSiMe3)⁺ has 1 stretched or broken C–Si bond (5.30 Å) and 1 new Zn–C contact at a bonding distance (1.91 Å). So this value isn't comparable with an intact ion's.", "ωB97M-V": 9.03, "PBE0-D3(BJ)": 8.98, "r²SCAN-D4": 8.92, "B2GP-PLYP-D3(BJ)": 8.99}, {"member": "e⁻ + ZnEt(SH) → Zn(SH)⁺ + C2H5 + 2 e⁻ (X = SH, sulfanyl)", "ωB97M-V": 10.99, "PBE0-D3(BJ)": 10.93, "r²SCAN-D4": 10.99, "B2GP-PLYP-D3(BJ)": 10.95, "CCSD(T)": 11.13}, {"member": "e⁻ + ZnEt(SMe) → Zn(SMe)⁺ + C2H5 + 2 e⁻ (X = SMe, methanethiolato)", "ωB97M-V": 10.6, "PBE0-D3(BJ)": 10.49, "r²SCAN-D4": 10.51, "B2GP-PLYP-D3(BJ)": 10.52, "CCSD(T)": 10.73}], "agreement": {"margin": 0.05, "all methods": {"on_each_member's_sign": {"agree": 33, "disagree": 0}, "on_each_pair's_order": {"agree": 497, "disagree": 7, "too_close_to_tell": 24}}, "PBE0-D3(BJ) against ωB97M-V": {"on_each_member's_sign": {"agree": 33, "disagree": 0}, "on_each_pair's_order": {"agree": 508, "disagree": 2, "too_close_to_tell": 18}, "mean_difference": -0.137, "mean_absolute_difference_as_percent_of_the_mean_size": 1.3, "mean_absolute_difference_in_changes_between_members_as_percent_of_their_mean_size": 8.6}, "r²SCAN-D4 against ωB97M-V": {"on_each_member's_sign": {"agree": 33, "disagree": 0}, "on_each_pair's_order": {"agree": 500, "disagree": 7, "too_close_to_tell": 21}, "mean_difference": -0.147, "mean_absolute_difference_as_percent_of_the_mean_size": 1.5, "mean_absolute_difference_in_changes_between_members_as_percent_of_their_mean_size": 14.7}, "B2GP-PLYP-D3(BJ) against ωB97M-V": {"on_each_member's_sign": {"agree": 33, "disagree": 0}, "on_each_pair's_order": {"agree": 510, "disagree": 0, "too_close_to_tell": 18}, "mean_difference": -0.0818, "mean_absolute_difference_as_percent_of_the_mean_size": 0.8, "mean_absolute_difference_in_changes_between_members_as_percent_of_their_mean_size": 4.9}, "CCSD(T) against ωB97M-V": {"on_each_member's_sign": {"agree": 19, "disagree": 0}, "on_each_pair's_order": {"agree": 166, "disagree": 0, "too_close_to_tell": 5}, "mean_difference": 0.11, "mean_absolute_difference_as_percent_of_the_mean_size": 1.0, "mean_absolute_difference_in_changes_between_members_as_percent_of_their_mean_size": 4.5}}}, {"quantity": "the threshold at 0 K of dissociative attachment, with the electron on what remains, in eV", "methods_and_checks": ["A threshold is the least energy that an electron has to bring for the parts at rest, with no barrier or resonance calculated, and a negative one means that the step gives out energy. Single points in PySCF, in a triple-zeta basis with diffuse functions (quadruple zeta for CCSD(T)), on ωB97X-D3(BJ) structures, with a shared spin–orbit shift and, unless the value is vertical, zero-point energy. A member may never have been made. Each ion has the lowest form that any start reached. Other isomers weren't searched for, and may lie lower. Thresholds of attachment aren't checked against measurements."], "members": [{"member": "e⁻ + ZnCpEt → ZnCp⁻ + C2H5 (X = Cp)", "ωB97M-V": 1.01, "PBE0-D3(BJ)": 0.91, "r²SCAN-D4": 0.86, "B2GP-PLYP-D3(BJ)": 0.87}, {"member": "e⁻ + ZnHEt → ZnH⁻ + C2H5 (X = H)", "ωB97M-V": 2.03, "PBE0-D3(BJ)": 1.95, "r²SCAN-D4": 1.87, "B2GP-PLYP-D3(BJ)": 2.09, "CCSD(T)": 2.15}, {"member": "e⁻ + ZnMeEt → ZnMe⁻ + C2H5 (X = Me)", "ωB97M-V": 2.08, "PBE0-D3(BJ)": 1.99, "r²SCAN-D4": 1.91, "B2GP-PLYP-D3(BJ)": 2.05, "CCSD(T)": 2.15}, {"member": "e⁻ + ZnEt2 → ZnEt⁻ + C2H5 (X = Et)", "ωB97M-V": 2.03, "PBE0-D3(BJ)": 1.95, "r²SCAN-D4": 1.87, "B2GP-PLYP-D3(BJ)": 2.0, "CCSD(T)": 2.1}, {"member": "e⁻ + ZnEt(nPr) → Zn(nPr)⁻ + C2H5 (X = nPr, propyl)", "ωB97M-V": 1.99, "PBE0-D3(BJ)": 1.91, "r²SCAN-D4": 1.82, "B2GP-PLYP-D3(BJ)": 1.96, "CCSD(T)": 2.05}, {"member": "e⁻ + ZnEt(iPr) → Zn(iPr)⁻ + C2H5 (X = iPr, isopropyl)", "ωB97M-V": 1.93, "PBE0-D3(BJ)": 1.86, "r²SCAN-D4": 1.77, "B2GP-PLYP-D3(BJ)": 1.91, "CCSD(T)": 2.01}, {"member": "e⁻ + ZnEt(nBu) → Zn(nBu)⁻ + C2H5 (X = nBu, butyl)", "ωB97M-V": 2.06, "PBE0-D3(BJ)": 1.99, "r²SCAN-D4": 1.9, "B2GP-PLYP-D3(BJ)": 2.04}, {"member": "e⁻ + ZnEt(iBu) → Zn(iBu)⁻ + C2H5 (X = iBu, isobutyl)", "ωB97M-V": 2.06, "PBE0-D3(BJ)": 1.99, "r²SCAN-D4": 1.9, "B2GP-PLYP-D3(BJ)": 2.04}, {"member": "e⁻ + ZnEt(tBu) → Zn(tBu)⁻ + C2H5 (X = tBu, tert-butyl)", "ωB97M-V": 1.81, "PBE0-D3(BJ)": 1.72, "r²SCAN-D4": 1.63, "B2GP-PLYP-D3(BJ)": 1.78}, {"member": "e⁻ + ZnEt(CF3) → Zn(CF3)⁻ + C2H5 (X = CF3, trifluoromethyl)", "ωB97M-V": 1.12, "PBE0-D3(BJ)": 1.12, "r²SCAN-D4": 1.03, "B2GP-PLYP-D3(BJ)": 1.12}, {"member": "e⁻ + ZnEtPh → ZnPh⁻ + C2H5 (X = Ph)", "ωB97M-V": 1.7, "PBE0-D3(BJ)": 1.65, "r²SCAN-D4": 1.56, "B2GP-PLYP-D3(BJ)": 1.69}, {"member": "e⁻ + ZnEt(SiMe3) → Zn(SiMe3)⁻ + C2H5 (X = SiMe3, trimethylsilyl)", "ωB97M-V": 1.86, "PBE0-D3(BJ)": 1.78, "r²SCAN-D4": 1.72, "B2GP-PLYP-D3(BJ)": 1.85}, {"member": "e⁻ + ZnEtF → ZnF⁻ + C2H5 (X = F)", "ωB97M-V": 1.04, "PBE0-D3(BJ)": 1.0, "r²SCAN-D4": 0.92, "B2GP-PLYP-D3(BJ)": 1.04, "CCSD(T)": 1.19}, {"member": "e⁻ + ZnEtCl → ZnCl⁻ + C2H5 (X = Cl)", "ωB97M-V": 0.8, "PBE0-D3(BJ)": 0.76, "r²SCAN-D4": 0.68, "B2GP-PLYP-D3(BJ)": 0.79, "CCSD(T)": 0.94}, {"member": "e⁻ + ZnEtBr → ZnBr⁻ + C2H5 (X = Br)", "ωB97M-V": 0.66, "PBE0-D3(BJ)": 0.62, "r²SCAN-D4": 0.55, "B2GP-PLYP-D3(BJ)": 0.65, "CCSD(T)": 0.79}, {"member": "e⁻ + ZnEtI → ZnI⁻ + C2H5 (X = I)", "ωB97M-V": 0.48, "PBE0-D3(BJ)": 0.45, "r²SCAN-D4": 0.38, "B2GP-PLYP-D3(BJ)": 0.48, "CCSD(T)": 0.63}, {"member": "e⁻ + ZnEt(NCO) → Zn(NCO)⁻ + C2H5 (X = NCO, isocyanato)", "ωB97M-V": 0.82, "PBE0-D3(BJ)": 0.78, "r²SCAN-D4": 0.69, "B2GP-PLYP-D3(BJ)": 0.8, "CCSD(T)": 0.92}, {"member": "e⁻ + ZnEt(NH2) → Zn(NH2)⁻ + C2H5 (X = NH2, amido)", "ωB97M-V": 1.78, "PBE0-D3(BJ)": 1.71, "r²SCAN-D4": 1.61, "B2GP-PLYP-D3(BJ)": 1.76, "CCSD(T)": 1.89}, {"member": "e⁻ + ZnEt(NHMe) → Zn(NHMe)⁻ + C2H5 (X = NHMe, methylamido)", "ωB97M-V": 1.72, "PBE0-D3(BJ)": 1.66, "r²SCAN-D4": 1.54, "B2GP-PLYP-D3(BJ)": 1.71, "CCSD(T)": 1.83}, {"member": "e⁻ + ZnEt(NHtBu) → Zn(NHtBu)⁻ + C2H5 (X = NHtBu, tert-butylamido)", "ωB97M-V": 1.71, "PBE0-D3(BJ)": 1.65, "r²SCAN-D4": 1.52, "B2GP-PLYP-D3(BJ)": 1.69}, {"member": "e⁻ + ZnEt(NMe2) → Zn(NMe2)⁻ + C2H5 (X = NMe2, dimethylamido)", "ωB97M-V": 1.56, "PBE0-D3(BJ)": 1.5, "r²SCAN-D4": 1.37, "B2GP-PLYP-D3(BJ)": 1.56, "CCSD(T)": 1.69}, {"member": "e⁻ + ZnEt(NEtMe) → Zn(NEtMe)⁻ + C2H5 (X = NEtMe, ethylmethylamido)", "ωB97M-V": 1.63, "PBE0-D3(BJ)": 1.57, "r²SCAN-D4": 1.45, "B2GP-PLYP-D3(BJ)": 1.63}, {"member": "e⁻ + ZnEt(NEt2) → Zn(NEt2)⁻ + C2H5 (X = NEt2, diethylamido)", "ωB97M-V": 1.69, "PBE0-D3(BJ)": 1.64, "r²SCAN-D4": 1.52, "B2GP-PLYP-D3(BJ)": 1.69}, {"member": "e⁻ + ZnEt(NiPr2) → Zn(NiPr2)⁻ + C2H5 (X = NiPr2, diisopropylamido)", "ωB97M-V": 1.72, "PBE0-D3(BJ)": 1.67, "r²SCAN-D4": 1.54, "B2GP-PLYP-D3(BJ)": 1.72}, {"member": "e⁻ + ZnEt(OH) → Zn(OH)⁻ + C2H5 (X = OH, hydroxo)", "ωB97M-V": 1.42, "PBE0-D3(BJ)": 1.38, "r²SCAN-D4": 1.28, "B2GP-PLYP-D3(BJ)": 1.41, "CCSD(T)": 1.55}, {"member": "e⁻ + ZnEt(OMe) → Zn(OMe)⁻ + C2H5 (X = OMe, methoxo)", "ωB97M-V": 1.27, "PBE0-D3(BJ)": 1.21, "r²SCAN-D4": 1.12, "B2GP-PLYP-D3(BJ)": 1.27, "CCSD(T)": 1.39}, {"member": "e⁻ + ZnEt(OEt) → Zn(OEt)⁻ + C2H5 (X = OEt, ethoxo)", "ωB97M-V": 1.26, "PBE0-D3(BJ)": 1.21, "r²SCAN-D4": 1.12, "B2GP-PLYP-D3(BJ)": 1.25, "CCSD(T)": 1.36}, {"member": "e⁻ + ZnEt(OiPr) → Zn(OiPr)⁻ + C2H5 (X = OiPr, isopropoxo)", "ωB97M-V": 1.23, "PBE0-D3(BJ)": 1.19, "r²SCAN-D4": 1.09, "B2GP-PLYP-D3(BJ)": 1.23}, {"member": "e⁻ + ZnEt(OtBu) → Zn(OtBu)⁻ + C2H5 (X = OtBu, tert-butoxo)", "ωB97M-V": 1.27, "PBE0-D3(BJ)": 1.23, "r²SCAN-D4": 1.12, "B2GP-PLYP-D3(BJ)": 1.27}, {"member": "e⁻ + ZnEt(OSiH3) → Zn(OSiH3)⁻ + C2H5 (X = OSiH3, siloxo)", "ωB97M-V": 0.9, "PBE0-D3(BJ)": 0.85, "r²SCAN-D4": 0.74, "B2GP-PLYP-D3(BJ)": 0.92, "CCSD(T)": 1.03}, {"member": "e⁻ + ZnEt(OSiMe3) → Zn(OSiMe3)⁻ + C2H5 (X = OSiMe3, trimethylsiloxo)", "ωB97M-V": 1.05, "PBE0-D3(BJ)": 1.02, "r²SCAN-D4": 0.91, "B2GP-PLYP-D3(BJ)": 1.05}, {"member": "e⁻ + ZnEt(SH) → Zn(SH)⁻ + C2H5 (X = SH, sulfanyl)", "ωB97M-V": 1.12, "PBE0-D3(BJ)": 1.07, "r²SCAN-D4": 1.0, "B2GP-PLYP-D3(BJ)": 1.11, "CCSD(T)": 1.23}, {"member": "e⁻ + ZnEt(SMe) → Zn(SMe)⁻ + C2H5 (X = SMe, methanethiolato)", "ωB97M-V": 1.16, "PBE0-D3(BJ)": 1.12, "r²SCAN-D4": 1.04, "B2GP-PLYP-D3(BJ)": 1.14, "CCSD(T)": 1.26}], "agreement": {"margin": 0.05, "all methods": {"on_each_member's_sign": {"agree": 33, "disagree": 0}, "on_each_pair's_order": {"agree": 480, "disagree": 0, "too_close_to_tell": 48}}, "PBE0-D3(BJ) against ωB97M-V": {"on_each_member's_sign": {"agree": 33, "disagree": 0}, "on_each_pair's_order": {"agree": 486, "disagree": 0, "too_close_to_tell": 42}, "mean_difference": -0.0564, "mean_absolute_difference_as_percent_of_the_mean_size": 3.9, "mean_absolute_difference_in_changes_between_members_as_percent_of_their_mean_size": 4.4}, "r²SCAN-D4 against ωB97M-V": {"on_each_member's_sign": {"agree": 33, "disagree": 0}, "on_each_pair's_order": {"agree": 486, "disagree": 0, "too_close_to_tell": 42}, "mean_difference": -0.15, "mean_absolute_difference_as_percent_of_the_mean_size": 10.3, "mean_absolute_difference_in_changes_between_members_as_percent_of_their_mean_size": 5.5}, "B2GP-PLYP-D3(BJ) against ωB97M-V": {"on_each_member's_sign": {"agree": 33, "disagree": 0}, "on_each_pair's_order": {"agree": 487, "disagree": 0, "too_close_to_tell": 41}, "mean_difference": -0.0121, "mean_absolute_difference_as_percent_of_the_mean_size": 1.2, "mean_absolute_difference_in_changes_between_members_as_percent_of_their_mean_size": 4.5}, "CCSD(T) against ωB97M-V": {"on_each_member's_sign": {"agree": 19, "disagree": 0}, "on_each_pair's_order": {"agree": 161, "disagree": 0, "too_close_to_tell": 10}, "mean_difference": 0.111, "mean_absolute_difference_as_percent_of_the_mean_size": 8.1, "mean_absolute_difference_in_changes_between_members_as_percent_of_their_mean_size": 5.1}}}]}